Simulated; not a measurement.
{"formula": "Au2SnBi", "space_group": "R-3m", "property": "plasma frequency and Fermi velocity", "method": {"name": "r²SCAN", "program": "The DFT code and BoltzTraP2 26.3.1", "known_error": "In our tests on 28 metals, its plasma frequencies missed the measured ones by 13% in the median and were mostly too high, most of all in the magnets Fe and FeSn, at 1.7 and 2.6 times the measured."}, "notes": ["BoltzTraP2 interpolated the bands from 1513 irreducible k-points. The sums over the Fermi surface are at 300 K, without spin–orbit coupling. The plasma frequency is Drude's, unscreened. All electrons are taken to have one mean free path λ, which isn't calculated. Correlations that make electrons heavier are left out."], "structure": {"cell": {"a": 4.114, "c": 19.795}, "sites": [["Au", "6c", 0, 0, 0.2561], ["Sn", "3a", 0, 0, 0], ["Bi", "3b", 0, 0, 0.5]], "relaxed_in": "r²SCAN", "starting_structure": "a calculated one from the Alexandria database"}, "values": {"plasma_frequency_eV": 8.44, "rms_fermi_velocity_1e5_m_per_s": 12.7, "resistivity_times_mean_free_path_1e-16_ohm_m2": 9.13, "lowest_plasma_frequency_eV": 7.84, "highest_plasma_frequency_eV": 8.72, "resistivity_times_mean_free_path_along_best_axis_1e-16_ohm_m2": 8.6, "resistivity_times_mean_free_path_along_worst_axis_1e-16_ohm_m2": 10.4}, "ground_state": {"method": "r²SCAN", "program": "dft", "energy_above_hull_meV_per_atom": 37, "magnetic_order": "none"}, "notes_on_the_results": {"notes": ["The plasma frequency is 8.72 eV in the ab plane and 7.84 along c, with a root mean square of 8.44. On their own k-mesh, these sums have 0.41 states per eV and atom at the Fermi level.", "The resistivity times λ is 8.60 × 10⁻¹⁶ Ω m² in the ab plane and 10.4 along c, with a harmonic mean of 9.13.", "The remaining notes are on the crystal's structure and ground state.", "Another structure of this formula, one from Alexandria in space group Pmmn, lies 37 meV per atom below the crystal."]}, "run_times": {"this_property": ["r²SCAN single point with band energies, 5 runs (4 atoms, 500 k-points): from 13 s (bands at 213 k-points) to 22 s (bands at 320 k-points) on 4 vCPUs (Intel Xeon), summing to 89 s.", "r²SCAN single point with band energies, 2 runs (4 atoms, 500 k-points): 11 s (bands at 1,513 k-points) and 12 s (bands at 663 k-points) on 16 vCPUs (Intel Xeon).", "BoltzTraP2, band interpolation and Boltzmann transport, 4 runs (4 atoms, 5 bands): from 8 s (98 irreducible k-points) to 21 s (1,513 irreducible k-points) on 4 vCPUs (AMD EPYC), summing to 52 s.", "Together these used 16 vCPU-minutes."]}}